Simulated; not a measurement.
{"formula": "Sr2Ag2IrO6", "space_group": "C2/m", "property": "magnetocrystalline anisotropy and orbital moments", "method": {"name": "r²SCAN with spin–orbit coupling, in the projected form, by second variation", "program": "dft", "known_error": "Our tests hardly cover such a crystal, and so don't give its error. r²SCAN has no unique form for spins that can tilt. On 60 random magnets with small cells, in the DFT code but with older PAW data and coarser k-meshes, the spin–orbit part in its multicollinear form, which we trust less, differed from the projected form's by a median of 21%, and had the other sign for 6. In the projected form, second variation came within 10% of self-consistent runs for 56 of the 58 of those that had both."}, "notes": ["With so heavy an element, second variation can be a third off a self-consistent result.", "With 4d and 5d ions we have set three insulators against measurements, whose sizes are uncertain by a factor of two or three. For SrRu₂O₆ and NaOsO₃ r²SCAN gave the measured easy axis, but a smaller size, by up to about five times, or fifteen with canting left out. For (NH₄)₂ReF₆, with rubidium standing in for its ammonium, it gave about twice the size that a powder's susceptibility suggests, and the other sign.", "The anisotropy is for 0 K, and includes the dipolar energy. We haven't tested the orbital moments against measurements.", "An element's sites are numbered as they come in the structure.", "The remaining notes are on the crystal's structure and ground state.", "The magnetic orders were compared without spin–orbit coupling, which is strong on Ir, and can change which is lowest.", "r²SCAN can choose the wrong magnetic order, or give one to a crystal that really has none."], "caution": "The crystal's structure or ground state is in some doubt; see the notes after the results.", "values": {"anisotropy_constant_MJ_per_m3": 8.81, "anisotropy_energy_meV_per_magnetic_atom": 11, "easy_axis": "[304]", "hard_axis": "b", "direction_is_clear_of_the_known_error": null, "orbital_moments_μB": {"spins along [304]": {"Ir": -0.024, "O1": -0.024, "O2": 0.023}, "spins along [3 0 −2]": {"Ir": -0.011, "O1": 0.019, "O2": 0.006}}}, "structure": {"cell": {"a": 6.068, "b": 10.602, "c": 6.169, "beta": 94.2}, "sites": [["Ag", "4g", 0, 0.1373, 0], ["Sr", "4h", 0, 0.335, 0.5], ["Ir", "2c", 0, 0, 0.5], ["O", "4i", 0.2745, 0, 0.6667], ["O", "8j", 0.1184, 0.1361, 0.3233]], "relaxed_in": "r²SCAN", "starting_structure": "a calculated one from the Alexandria database"}, "ground_state": {"method": "r²SCAN", "program": "dft", "energy_above_hull_meV_per_atom": 102, "magnetic_order": "antiferromagnetic"}, "notes_on_the_results": {"notes": ["In the calculated order, spins are parallel out to 6.07 Å, and opposed in all of the Ir–Ir pairs at 6.11 Å and in all at 6.17 Å. The real crystal's pattern can be another.", "These values may be far off, even in sign, since it is an insulator whose Ir has a d orbital of the minority spin that is 53% full.", "Spin–orbit coupling is added to the collinear state by second variation. In r²SCAN the spin moments within atomic spheres are Ir ±1.10, O1 ±0.31, O2 ±0.10 μB. The magnetic atoms are taken to be those of Ir. Without spin–orbit coupling, and on a rough k-mesh, the gap is about 0.5 eV.", "The easiest direction comes out as [304]. Spins along [3 0 −2] cost 10.88 meV per magnetic atom more, and along b, the hardest, 12.12. The barrier between the first two is K = 8.81 MJ/m³, to within about 0.01 from the k-points and their smearing.", "In meV per magnetic atom, the energy along [3 0 −2] less that along [304] is made of +10.87 from spin–orbit coupling in second variation and +0.01 from the dipolar fields between the atoms (without a sample's shape). Half the change in each element's spin–orbit energy is Ag −1.19, Sr +0.33, Ir +14.84, O −0.14. That splits what two elements cause together equally between them, and would add up to the first part if second order were exact.", "Orbital moments are means over a site's atoms, projected on orthogonalised (Löwdin) atomic orbitals, in second variation, and positive where parallel to the atom's spin.", "The dipolar part is summed over the spin density of the run without spin–orbit coupling. It leaves out each atom's field on itself, taking an atom to be all the points that lie nearest to it. With touching spheres as the atoms, it would be +0.00 meV per magnetic atom, in place of +0.01.", "In its projected form, r²SCAN sees the spin density only along the direction that is being tested, so a tilt of the spins away from that direction has no exchange field.", "The finest k-mesh has 288 points, with a smearing of 0.05 eV. The directions are compared by their free energies at that smearing. The PAW data and the cutoff, of 627 eV, are the defaults of the DFT code.", "The remaining notes are on the crystal's structure and ground state.", "Without a U, the gap in r²SCAN of a compound with moments on an open d shell can be several times too narrow."]}, "run_times": {"this_property": ["r²SCAN single point (22 atoms, 36 k-points, spin-polarised): 88 s on 4 vCPUs (Intel Xeon).", "NumPy and SciPy, dipolar sum over the spin density: 44 s on 4 vCPUs (Intel Xeon).", "r²SCAN single point with force-theorem magnetic anisotropy, continued from the converged state (22 atoms, 36 k-points, 288-point k-mesh for the non-self-consistent bands, spin-polarised): 13 min on 4 vCPUs (Intel Xeon).", "Together these used 60 vCPU-minutes."]}}